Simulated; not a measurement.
{"formula": "Y5Si3", "space_group": "P6_3/mcm", "property": "surface energy and work function", "of": {"face": "(1 0 -1 0)", "terminations": ["Y, with Y at 0.66 Å and Si at 1.10 Å beneath it as cut", "YSi, with Y at 1.78 Å beneath it as cut"]}, "method": {"name": "r²SCAN on a slab", "program": "dft", "known_error": "In our r²SCAN tests, work functions were 0.2 eV too low on average and up to 0.7 (37 faces of 16 crystals), and five elements' mean surface energies within 21% of measurement; compounds' are untested."}, "notes": ["The surface stress is rough: in our test on one face of a metal, it went from 0.8 to 1.9 N/m with the mesh and the thickness.", "The cut breaks 14.8 Y–Si (2.91 to 3.05 Å) and 14.8 Y–Y (3.57 to 3.64 Å) bonds per nm², for the two new faces together.", "The slab's two sides differ, so its energy and stress are their means, and any pair of numbers is in the order of the terminations.", "The slab is bare and stoichiometric. A learned potential (PET-OMat) chose its cut and starting positions, from which r²SCAN relaxed it, with its middle held. A reconstruction may have been missed, and no other thickness was tried."], "caution": "The crystal's structure or ground state is in some doubt; see the notes after the results.", "structure": {"cell": {"a": 8.455, "c": 6.401}, "sites": [["Y", "4d", "1/3", "2/3", 0], ["Y", "6g", 0.2435, 0, 0.25], ["Si", "6g", 0.6062, 0, 0.25]], "relaxed_in": "r²SCAN", "starting_structure": "a calculated one from the Materials Project", "slab": {"atoms": 32, "thickness_A": 14.6, "surface_cell": {"a": 6.4, "b": 8.45, "gamma": 90.0}}}, "values": {"mean_surface_energy_J_per_m2": 1.39, "work_function_eV": [2.9, 2.97], "mean_tensile_surface_stress_averaged_over_directions_N_per_m": 0.9, "outer_atoms_move_out_from_slab_middle_A": [{"Y": -0.15}, {"Y": 0.09, "Si": -0.15}]}, "measured": ["Measured on Y5Si3 (P63/mcm): work function 3.5 eV."], "ground_state": {"method": "r²SCAN", "program": "dft", "energy_above_hull_meV_per_atom": 0, "magnetic_order": "none"}, "notes_on_the_results": {"notes": ["The remaining notes are on the crystal's structure and ground state.", "Learned potentials relaxed some other structures of this formula and put them higher, and DFT didn't calculate them, so one may still be lower."]}, "run_times": {"this_property": ["The learned potential PET-OMat, first guess at the structure, which DFT may not use (16 atoms): 9 s on 4 vCPUs (Intel Xeon).", "The learned potential PET-OMat, screening and relaxations of candidate slabs, 3 runs (at most 112 atoms): from 69 s (1 face) to 5.2 min (12 faces) on 16 vCPUs (AMD EPYC), summing to 7.7 min.", "r²SCAN relaxation in a fixed cell, 5 runs (cell with vacuum): from 96 s (32 atoms, 25 k-points, 5 steps) to 18 min (48 atoms, 20 k-points, 7 steps) on 16 vCPUs, summing to 38 min.", "r²SCAN single point, 8 runs: from 11 s (16 atoms, 539 k-points) to 4.2 min (48 atoms, 42 k-points, cell with vacuum) on 16 vCPUs, summing to 12 min.", "Together these used 15 vCPU-hours.", "These runs were for 5 cuts of its faces together."]}}